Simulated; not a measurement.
{"title": "The resistivity that dilute Ir adds to Ta", "method": "Plane-wave PAW DFT in our DFT code, at 570 eV with a Fermi–Dirac smearing of 0.1 eV. In a small cell of 64 sites, r²SCAN relaxed each defect from one or more shaken starts with no symmetry, and the lowest end was searched for lower electronic and magnetic states in each functional but LAK, which is run without spin, and only where r²SCAN finds no moment. A moment that gains under 0.01 eV is dropped. That form, and up to two within 0.2 eV of it, were then relaxed with their symmetry held in a large cell of 216 sites at the crystal's own lattice, which chose between them. The resistivity is that of a lone defect in the infinite metal, to all orders in the large cell's self-consistent potential (on 4×4×4 k-points), and is averaged over its equivalent sites and orientations. One at.% is one defect for each 100 of the crystal's atoms. PBEsol, RPBE and LAK take the same structure, scaled to their own volume of the crystal. It's the cold, dilute limit, with no phonons, clusters or Kondo effect, and with no spin–orbit coupling unless that is named.", "our tests": "In our r²SCAN tests on about ten symmetric defects in six good metals, a denser mesh or a smearing of 0.04 eV changed the resistivity by at most 2%, and a cell of half the size by at most 4% (or 5% for one very weak scatterer). On 28 impurities' places, about twice as many fresh starts of the same kinds found nothing lower by more than about 0.01 eV, but other kinds of start often did. The functionals' spread is no bound on the error. Where H, B, C, N, O, F, P, S, Cl or Ar stands for a host atom, it was also searched from farther off that site. That found a lower form or pair at about one site in five, as their records say. Other guests had that search only in a few roomy hosts. About 600 of the searched sites also had a wider search in VASP, which led to a still lower form or pair at about 4% of them, so some of the rest probably have one too.", "lab check": "This method passed its lab check on elemental metals. The main method differed from the measured residual resistivities of 67 solutes and vacancies, in 12 elemental metals, by 30% on average, where our limit for passing is 35%. The 6 vacancies were off by a factor of 1.6 on average (5 too high), and the 12 solutes in cobalt by a factor of 1.6 on average (11 too low). The worst was a magnetic solute, too low by a factor of 4.9 in r²SCAN, but within a quarter in three other functionals. The main method differed from 6 less certain values, among them Ru's only two, by a factor of 2.3 on average. We found no measurement for Rh, Ir or a compound.", "host": {"formula": "Ta", "structure": "bcc", "space group": "Im-3m (229)", "a, b and c in r²SCAN, Å": [3.305, 3.305, 3.305]}, "defects": [{"defect": "Ir on the Ta site", "the added resistivity in the dilute limit, in µΩ·cm per at.%, as a mean over directions": {"r²SCAN": 2.19, "PBEsol": 2.06, "RPBE": 2.19, "LAK": 2.54}, "the methods' range, as % of their mean": 21, "that resistivity from the small cell, in r²SCAN": {"relaxed": 2.24, "with the host's atoms left on their sites": 2.05, "relaxed, with spin–orbit coupling": 2.29}, "the relaxed defect, in r²SCAN": {"nearest atoms' distances from it, Å (and those of their sites in the perfect crystal)": ["8 Ta at 2.82 (2.86)", "6 Ta at 3.32 (3.31)"], "largest move of a host atom, Å": 0.04, "swelling of the crystal at a fixed number of sites, Å³, from the stress": -5.8, "Bader charge, e": -1.98}, "search": {"starts": 1}}], "series": ["The resistivity of Ir in place of an atom in conductors for wiring", "The resistivity of foreign atoms on the Ta site of Ta"], "structures, in r²SCAN": {"crystal": {"primitive vectors, Å": [[-1.6527, 1.6527, 1.6527], [1.6527, -1.6527, 1.6527], [1.6527, 1.6527, -1.6527]], "atoms, Å": ["Ta 0 0 0"], "supercell, in primitive vectors": [[6, 0, 0], [0, 6, 0], [0, 0, 6]]}, "Ir on the Ta site": {"place in the crystal, Å": [0.0, 0.0, 0.0], "nearest atoms, from there": ["Ir 0 0 0", "Ta 1.629 1.629 -1.629", "Ta -1.629 -1.629 1.629", "Ta 1.629 -1.629 1.629", "Ta -1.629 1.629 -1.629", "Ta -1.629 1.629 1.629", "Ta 1.629 1.629 1.629", "Ta 1.629 -1.629 -1.629", "Ta -1.629 -1.629 -1.629", "Ta 3.322 0 0", "Ta -3.322 0 0", "Ta 0 3.322 0", "Ta 0 0 3.322", "Ta 0 -3.322 0", "Ta 0 0 -3.322", "Ta 0 -3.292 3.292", "Ta 0 3.292 -3.292", "Ta -3.292 0 3.292", "Ta 3.292 3.292 0", "Ta 3.292 0 3.292", "Ta -3.292 3.292 0", "Ta 0 3.292 3.292", "Ta 0 -3.292 -3.292", "Ta 3.292 0 -3.292", "Ta 3.292 -3.292 0", "Ta -3.292 0 -3.292", "Ta -3.292 -3.292 0"]}}, "run_times": ["r²SCAN relaxation of the perfect crystal in our DFT code (1 atoms): 8 s on 8 vCPUs (AMD EPYC).", "r²SCAN relaxations from several starts, without symmetry, in our DFT code (64 atoms): 1,508 s on 16 vCPUs (Intel Xeon 6975P-C).", "r²SCAN search for lower electronic states in our DFT code (64 atoms): 2,221 s on 16 vCPUs (Intel Xeon 6975P-C).", "PBEsol stresses of the perfect crystal, for its volume, in our DFT code (1 atoms): 8 s on 8 vCPUs (AMD EPYC).", "PBEsol search for lower electronic states in our DFT code (64 atoms): 996 s on 16 vCPUs (AMD EPYC 9755).", "RPBE stresses of the perfect crystal, for its volume, in our DFT code (1 atoms): 8 s on 8 vCPUs (AMD EPYC).", "RPBE search for lower electronic states in our DFT code (64 atoms): 421 s on 16 vCPUs (AMD EPYC).", "r²SCAN relaxation in our DFT code (216 atoms): 581 s on 16 vCPUs (Intel Xeon 6975P-C).", "r²SCAN residual resistivity in our DFT code, in which at least one calculation stopped for want of memory: 784 s on 16 vCPUs (Intel Xeon 6975P-C).", "r²SCAN residual resistivity in our DFT code (216 atoms): 37 s on one H100.", "PBEsol residual resistivity in our DFT code, in which at least one calculation stopped for want of memory: 1,207 s on 16 vCPUs (Intel Xeon Platinum 8175M).", "PBEsol residual resistivity in our DFT code (216 atoms): 32 s on one H100.", "RPBE residual resistivity in our DFT code, in which at least one calculation stopped for want of memory: 764 s on 16 vCPUs (Intel Xeon 6975P-C).", "RPBE residual resistivity in our DFT code (216 atoms): 40 s on one H100.", "LAK stresses of the perfect crystal, for its volume, in our DFT code (1 atoms): 8 s on 8 vCPUs (AMD EPYC).", "LAK residual resistivity in our DFT code, in which at least one calculation stopped for want of memory: 311 s on 16 vCPUs (Intel Xeon 6975P-C).", "LAK residual resistivity in our DFT code (216 atoms): 37 s on one H100.", "r²SCAN residual resistivity in our DFT code, 2 runs (64 atoms): 167 to 198 s each on 16 vCPUs (AMD EPYC 9755, Intel Xeon).", "r²SCAN+SOC residual resistivity in our DFT code, in which at least one calculation stopped for want of memory: 479 s on 16 vCPUs (AMD EPYC).", "r²SCAN+SOC residual resistivity in our DFT code (64 atoms): 29 s on one H100.", "r²SCAN single point on the perfect supercell in our DFT code, 2 runs (64 to 216 atoms): 75 to 311 s each on 16 vCPUs (Intel Xeon, Intel Xeon 6975P-C).", "PBEsol single point on the perfect supercell in our DFT code (216 atoms): 241 s on 16 vCPUs (Intel Xeon 6975P-C).", "RPBE single point on the perfect supercell in our DFT code (216 atoms): 141 s on 16 vCPUs (AMD EPYC).", "r²SCAN stresses of the perfect crystal, for its volume, in our DFT code (1 atoms): 9 s on 8 vCPUs (AMD EPYC)."]}